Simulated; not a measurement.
{"title": "COF₂ breaking its C–F bond, on bare monoclinic HfO₂(-111)", "sort": "an etchant's dissociation", "process": "chemical etching, by neutral molecules or atoms in a vacuum, with no ions, light or solvent", "equation": "the surface + COF₂(g) → COF (on 1 Hf and 1 O) + F (on 1 Hf)", "notation": "A star marks an atom that is bound to the rest of the solid, a dot a dangling bond, and (g) one molecule or atom in the gas.", "surface": "bare monoclinic HfO₂(-111).", "molecules": ["COF₂, carbonyl fluoride"], "series": [{"series": "A molecule breaks one of its bonds on a bare surface (the surface: bare monoclinic HfO₂(-111))", "what_changes": "the etchant", "here": "COF₂"}, {"series": "A molecule breaks one of its bonds on a bare surface (the etchant: COF₂)", "what_changes": "the surface and its site", "here": "bare monoclinic HfO₂(-111)"}], "method": {"slab": "The slab was cut from the bulk crystal, with 3 trilayers, of which the lowest is held. Its back is bare and relaxed. For this record DFT relaxed all but the 36 held atoms of the slab's 108 (Hf₃₆O₇₂), in a periodic cell of 11.87 by 12.09 Å at 114° (1.31 nm²) that is 25 Å high.", "dft": "Plane-wave PAW DFT, with a cutoff of 570 eV (around which the plane waves fade out), the Γ point alone, Gaussian smearing of 0.01 eV and a dipole correction. Each gas is one molecule in a box, at the same cutoff. Structures were converged on r²SCAN+rVV10's own forces, to 0.03 eV/Å unless a doubt says otherwise, by our optimiser, in which a learned potential only chooses the next point. Each energy is then a single point with a search for lower electronic states, magnetic ones included. The values in HSE06-D3(BJ), rev-vdW-DF2, RPBE and ωB97M-V are such single points on r²SCAN+rVV10's structures, and not those methods' own minima or saddles. RPBE has no dispersion term, so can put a state that dispersion binds, as it does a large adsorbed molecule, far too high.", "search": "Paths were searched with the potential PET-MAD (PET-MAD-S 1.6, learned from r²SCAN without spin), with D3(BJ) added. From 15 choices of reacting atoms it relaxed 112 poses with the bonds half made, tried to climb from 16 of them to saddles, and drove the bonds from 10 other starts, and found 14 paths, repeats included. One of the lowest paths was then tried in DFT. A lower path, or another reaction altogether, may exist. Any barrier between the gas and the path's start wasn't searched for in DFT. Beside those counts, a second search from 40 new starts, with another learned potential, offered DFT two further paths. The lowest product was sought from poses of the whole gas, and then by 661 relaxations in another learned potential, with the fragments set down at random sites or as in like cases' products. DFT relaxed 3 of the forms that those searches gave. The times that are listed leave out those searches' runs on the potentials.", "zero_point_terms": "They are harmonic, from the vibrations of 12 atoms at and around the reacting bonds, with all the others held."}, "known_errors": ["This sort of step hasn't been checked against measurements. Where 17 saddles from the same search were set against experiments, mostly for small molecules on silicon and metals, r²SCAN+rVV10's energy from the gas was off by 0.38 eV on average (70% of their mean size), and too low in 16.", "In a random 44 steps with a whole barrier, a harder search from another seed moved that by a mean 0.04 eV (3%), and lowered no highest saddle by over 0.05 eV, but in two it found only a barrier 0.3 or 0.5 eV (5 or 48%) higher. Of eight with a partial or stray path, it lowered one by 1.05 eV (75% of those barriers' mean). Of 11 with no barrier, it gave a saddle in one. ", "Energies are electronic ones, extrapolated to no smearing, with no zero-point, thermal or entropy terms and no spin–orbit coupling. They hold for this slab and coverage, and the slab's size wasn't varied for this case."], "reacting_bonds": {"mechanism_searched": "One C–F bond parts. The halves were drawn towards open atoms of the surface, but are free to end anywhere, or to part further.", "site_and_mechanism": "with F drawn to Hf and C to O", "bonds_to_break": ["F111–C109"], "pairs_that_the_search_drew_together": ["Hf97–F111", "O107–C109"]}, "outcome": "No barrier was found along this path. DFT followed it downhill to the reacted state. It starts 0.23 eV below the reactants apart, with the gas's nearest atom 3.2 Å from one of the surface's. The gas can also stay whole, as the adsorbed complex, and the barrier from that is unknown. The lowest product found with no other bond of the gas parted is COF (on 1 Hf and 1 O) + F (on 3 Hf).", "values": [{"quantity": "barrier from the path's start to its end", "definition": "No saddle was found, in r²SCAN+rVV10. The other methods didn't test that.", "eV": {"r²SCAN+rVV10": 0.0}}, {"quantity": "adsorption energy", "definition": "The energy of the adsorbed complex less that of the reactants apart. It's negative where the gas binds, before it reacts. Only places near the reacting sites were searched.", "eV": {"r²SCAN+rVV10": -0.85, "HSE06-D3(BJ)": -0.7, "rev-vdW-DF2": -0.64, "RPBE": 0.03, "ωB97M-V": -0.84}, "agreement": "The slab's 4 methods with dispersion agree on the sign, and span 0.21 eV, or 25% of r²SCAN+rVV10's value.", "zero_point_term_to_add_eV": {"r²SCAN+rVV10": 0.04}}, {"quantity": "reaction energy", "definition": "The energy of the path's end less that of the reactants apart. It's negative where the step releases energy. The product is the minimum in which this path ends, and may not be the lowest.", "eV": {"r²SCAN+rVV10": -3.14, "HSE06-D3(BJ)": -3.0, "rev-vdW-DF2": -2.72, "RPBE": -1.79, "ωB97M-V": -3.14}, "agreement": "The slab's 4 methods with dispersion agree on the sign, and span 0.42 eV, or 13% of r²SCAN+rVV10's value. RPBE, without dispersion, has the same sign as r²SCAN+rVV10.", "zero_point_term_to_add_eV": {"r²SCAN+rVV10": 0.07}}, {"quantity": "reaction energy to the lowest product found", "definition": "The energy of the same bond's splitting, to the lowest product of a separate search over sites and conformers, which a learned potential proposed and DFT relaxed. No path to that product was calculated. This case's series take this value. In it C109 is bonded to O110, O107, F112 and Hf97; F111 is bonded to Hf90, Hf97 and Hf82.", "eV": {"r²SCAN+rVV10": -3.27, "HSE06-D3(BJ)": -3.05, "rev-vdW-DF2": -2.85, "RPBE": -1.94, "ωB97M-V": -3.3}, "agreement": "The slab's 4 methods with dispersion agree on the sign, and span 0.45 eV, or 14% of r²SCAN+rVV10's value. RPBE, without dispersion, has the same sign as r²SCAN+rVV10."}], "states": {"about": "All of these are r²SCAN+rVV10's, unless a key names another method. An atom's number is its place in the cell, and a bonded neighbour is any atom within about 1.3 times the sum of the covalent radii, which at a saddle can be a mere contact. Energies count from the surface before the step, with any arriving gas far away. Stiff vibrations are the harmonic ones above 1300 cm⁻¹, of the atoms around the reacting bonds alone. A slab's gap and edges are those of the whole thin slab at its k-points, surface states and underside included, so they aren't the material's own. Where a molecule has no bound empty level, its LUMO is a state of its box. The dipole is the whole cell's, and is positive where its positive end is on top.", "in_order": [{"state": "the surface before the step", "is": "a minimum", "bonded_neighbours_Å": {"Hf97": "O107 1.97, O73 1.99, O94 2.11, O76 2.24, O100 2.26, O103 2.26", "O107": "Hf83 1.97, Hf97 1.97"}, "bader_charges_e": {"Hf97": 2.69, "O107": -1.25}, "gap_eV": {"r²SCAN+rVV10": 4.56, "HSE06-D3(BJ)": 5.67}, "band_edges_from_the_vacuum_eV": {"r²SCAN+rVV10": {"highest_filled": -6.86, "lowest_empty": -2.3}, "HSE06-D3(BJ)": {"highest_filled": -7.54, "lowest_empty": -1.87}}, "dipole_e_Å": 0.0}, {"state": "the arriving gas", "is": "a molecule of COF₂", "lengths_Å": {"F111–C109": 1.32}, "stiff_vibrations_per_cm": [1957], "bonded_neighbours_Å": {"C109": "O110 1.17, F112 1.32, F111 1.32", "F111": "C109 1.32"}, "bader_charges_e": {"C109": 2.49, "F111": -0.65}, "homo_lumo_gap_eV": {"r²SCAN+rVV10": 7.52, "HSE06-D3(BJ)": 9.08}}, {"state": "the adsorbed complex", "is": "a minimum off the path, the lowest that was found with the gas whole, which may lie at another site", "energy_eV": -0.85, "lengths_Å": {"F111–C109": 1.3, "O110–Hf93": 2.37, "C109–Hf93": 3.34}, "stiff_vibrations_per_cm": [1842], "bonded_neighbours_Å": {"Hf93": "O72 2.05, O105 2.08, O86 2.11, O96 2.16, O81 2.23, O100 2.26, O110 2.37", "C109": "O110 1.19, F111 1.30, F112 1.30", "O110": "C109 1.19, Hf93 2.37", "F111": "C109 1.30"}, "bader_charges_e": {"Hf93": 2.73, "C109": 2.55, "O110": -1.27, "F111": -0.66, "sum over the atoms from the gas": -0.04}, "gap_eV": {"r²SCAN+rVV10": 4.42, "HSE06-D3(BJ)": 5.56}, "dipole_e_Å": 0.22, "other_bonds_since_the_reactants": "Hf93–O110 formed"}, {"state": "the path's start", "is": "no minimum, but the point from which DFT's free relaxation began, as the potential's search placed it", "energy_eV": -0.23, "lengths_Å": {"F111–C109": 1.32, "Hf97–F111": 4.29, "O107–C109": 3.23}}, {"state": "the path's end", "is": "a minimum", "energy_eV": -3.14, "lengths_Å": {"F111–C109": 2.81, "Hf97–F111": 1.93, "O107–C109": 1.27}, "stiff_vibrations_per_cm": [1389, 1681], "bonded_neighbours_Å": {"Hf97": "F111 1.93, O94 2.06, O76 2.11, O73 2.15, O103 2.18, O100 2.28, O107 2.45", "O107": "C109 1.27, Hf83 2.19, Hf97 2.45", "C109": "O110 1.23, O107 1.27, F112 1.32", "F111": "Hf97 1.93"}, "bader_charges_e": {"Hf97": 2.76, "O107": -1.32, "C109": 2.47, "F111": -0.72, "sum over the atoms from the gas": -0.18}, "gap_eV": {"r²SCAN+rVV10": 4.56, "HSE06-D3(BJ)": 5.69}, "dipole_e_Å": -0.34, "other_bonds_since_the_reactants": "Hf89–O110 formed, and Hf97–O107 parted"}]}, "structures": {"about": "Positions in Å of the reacting groups and the atoms that hold them, with the vacuum along +z. The minima and saddles are r²SCAN+rVV10's. The slab is periodic in its plane, so two bonded atoms may be printed a cell apart.", "the path's start": "O73 0.39 10.05 12.30; O76 -2.39 10.92 12.62; Hf83 2.07 9.13 13.36; Hf89 2.66 13.03 13.34; O94 0.74 12.49 13.82; Hf97 -0.53 10.82 13.88; O100 -1.74 8.95 14.23; O103 -1.68 12.71 14.33; O107 0.99 9.95 14.80; C109 1.14 10.46 17.98; O110 1.25 11.60 17.74; F111 0.02 9.77 18.00; F112 2.12 9.64 18.32", "the path's end": "O73 0.40 9.88 12.41; O76 -2.39 10.92 12.65; Hf83 2.18 9.03 13.17; Hf89 2.63 12.97 13.44; O94 0.63 12.43 13.58; Hf97 -0.71 10.90 13.93; O100 -1.74 8.87 14.15; O103 -1.73 12.80 14.25; O107 1.38 10.09 14.91; C109 1.92 10.91 15.72; O110 2.44 12.00 15.48; F111 -0.89 10.87 15.85; F112 1.93 10.51 16.97"}, "run_times": ["search for the step's paths with the learned potential PET-MAD and D3(BJ) (112 atoms): 2,521 s on 16 vCPUs (AMD EPYC).", "starts for a second search with the learned potential PET-MAD and D3(BJ) (112 atoms): 462 s on 8 vCPUs (AMD EPYC).", "searches for saddles and their ends with a learned potential, and not DFT (112 atoms): 91 s on one shared H100.", "single points on a second search's paths with the learned potential PET-MAD and D3(BJ) (112 atoms): 140 s on 4 vCPUs (AMD EPYC).", "r²SCAN+rVV10 relaxation, with the learned potential PET-MAD choosing the steps, 7 runs (108 to 112 atoms): 39 to 115 s each on 16 vCPUs (AMD EPYC, AMD EPYC 9755, Intel Xeon 6975P-C).", "r²SCAN+rVV10 single point, with a search for lower electronic states, 9 runs (108 to 112 atoms): 88 to 376 s each on 16 vCPUs (AMD EPYC, AMD EPYC 9755, Intel Xeon Platinum 8375C).", "r²SCAN+rVV10 relaxation of a molecule in the DFT code, with the learned potential PET-MAD choosing the steps (4 atoms): 18 s on 8 vCPUs (AMD EPYC).", "r²SCAN+rVV10 single point of a molecule in the DFT code, with a search for lower electronic states (4 atoms): 19 s on 8 vCPUs (AMD EPYC).", "r²SCAN+rVV10 search for saddles and their ends in the DFT code, with the learned potential PET-MAD choosing the steps (112 atoms): 453 s on 16 vCPUs (AMD EPYC).", "rev-vdW-DF2 single point, with a search for lower electronic states, 2 runs (108 to 112 atoms): 75 to 121 s each on 16 vCPUs (AMD EPYC, AMD EPYC 9755).", "RPBE single point, with a search for lower electronic states, 2 runs (108 to 112 atoms): 67 to 72 s each on 16 vCPUs (Intel Xeon, Intel Xeon 6975P-C).", "HSE06-D3(BJ) single point, with a search for lower electronic states, 2 runs (108 to 112 atoms): 23 to 35 s each on one H100.", "ωB97M-V single point, with a search for lower electronic states (112 atoms): 52 s on one H100.", "rev-vdW-DF2 single point of a molecule in the DFT code, with a search for lower electronic states (4 atoms): 10 s on 8 vCPUs (AMD EPYC).", "RPBE single point of a molecule in the DFT code, with a search for lower electronic states (4 atoms): 6 s on 8 vCPUs (AMD EPYC).", "HSE06-D3(BJ) single point of a molecule in the DFT code, with a search for lower electronic states (4 atoms): 17 s on 8 vCPUs (AMD EPYC).", "ωB97M-V single point of a molecule in the DFT code, with a search for lower electronic states (4 atoms): 43 s on 8 vCPUs (AMD EPYC).", "ωB97M-V single point, with a search for lower electronic states (108 atoms): 41 s on one H200.", "rev-vdW-DF2 single points on 2 structures in the DFT code, with a search for lower electronic states (112 atoms): 204 s on 16 vCPUs (AMD EPYC).", "RPBE single points on 2 structures in the DFT code, with a search for lower electronic states (112 atoms): 127 s on 16 vCPUs (AMD EPYC).", "HSE06-D3(BJ) single points on 2 structures in the DFT code, with a search for lower electronic states (112 atoms): 55 s on one H100.", "ωB97M-V single points on 2 structures in the DFT code, with a search for lower electronic states (112 atoms): 112 s on one H100.", "r²SCAN+rVV10 force constants by finite differences in the DFT code, 3 runs (108 to 112 atoms): 548 to 1,465 s each on 16 vCPUs (AMD EPYC).", "r²SCAN+rVV10 force constants by finite differences in the DFT code (4 atoms): 56 s on 8 vCPUs (AMD EPYC)."]}